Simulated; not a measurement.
{"formula": "NaSn2Cl5", "space_group": "Pnnm", "property": "shifts of the vibrations at Γ with pressure", "method": {"name": "harmonic modes at Γ, from force constants by displacements in r²SCAN+rVV10, in cells with 2% less and more volume, with the shape and atoms relaxed", "program": "The DFT code, with our own scripts for the modes and their slopes", "known_error": "In our tests on 14 insulators without moments, half of 62 measured slopes, all under 10 cm⁻¹ per GPa, were met within 0.4, and nine in ten within 1.1."}, "notes": ["A Grüneisen parameter is −d ln ν/d ln V, and a slope is that times the frequency over the bulk modulus, both at zero pressure and 0 K.", "Under 50 cm⁻¹ neither a Grüneisen parameter nor a slope counts as a value, since a small error in the forces can change them much.", "In our tests, two codes' Grüneisen parameters differed by up to 0.15 for lines above 170 cm⁻¹, and mostly by up to 0.4 for those from 90 to 150, and none under 90 was compared. For a line near 90 cm⁻¹ that pressure softens fast, they were −5.9 and −4.4.", "Polar modes are taken at their transverse frequencies.", "The values leave out spin–orbit coupling.", "The remaining notes are on the crystal's structure and ground state.", "The gap of a halide in r²SCAN+rVV10 is typically 25 to 35% too narrow, by our tests."], "caution": "The crystal's structure or ground state is in some doubt; see the notes after the results.", "structure": {"cell": {"a": 8.155, "b": 11.834, "c": 8.649}, "sites": [["Na", "4e", 0, 0, 0.2484], ["Sn", "4g", 0.0387, 0.3262, 0], ["Sn", "4g", 0.4598, 0.8289, 0], ["Cl", "4f", 0, 0.5, 0.2955], ["Cl", "4g", 0.1625, 0.8996, 0], ["Cl", "4g", 0.3099, 0.439, 0], ["Cl", "8h", 0.1726, 0.2067, 0.2187]], "relaxed_in": "r²SCAN+rVV10", "starting_structure": "a calculated one from the Materials Project"}, "values": {"highest_mode_slope_cm-1_per_GPa": 1.3, "highest_mode_gruneisen_parameter": 0.08, "least_gruneisen_parameter_of_modes_from_50_cm-1": -0.38, "modes": [{"frequency_cm-1": 26, "symmetry": "B2g", "allowed_in": "Raman", "gruneisen_parameter": null, "slope_cm-1_per_GPa": null, "kinetic_energy_and_motion": "Sn 82%; stretches Sn–Cl"}, {"frequency_cm-1": 36, "symmetry": "B2g", "allowed_in": "Raman", "gruneisen_parameter": null, "slope_cm-1_per_GPa": null, "kinetic_energy_and_motion": "Cl 61%, Na 28%"}, {"frequency_cm-1": 36, "symmetry": "Au", "allowed_in": "neither Raman nor infrared", "gruneisen_parameter": null, "slope_cm-1_per_GPa": null, "kinetic_energy_and_motion": "Sn 79%, Cl 19%"}, {"frequency_cm-1": 38, "symmetry": "B3g", "allowed_in": "Raman", "gruneisen_parameter": null, "slope_cm-1_per_GPa": null, "kinetic_energy_and_motion": "Sn 95%"}, {"frequency_cm-1": 44, "symmetry": "B2u", "allowed_in": "infrared", "gruneisen_parameter": null, "slope_cm-1_per_GPa": null, "kinetic_energy_and_motion": "Sn 57%, Cl 35%"}, {"frequency_cm-1": 44, "symmetry": "B3u", "allowed_in": "infrared", "gruneisen_parameter": null, "slope_cm-1_per_GPa": null, "kinetic_energy_and_motion": "Sn 79%, Cl 18%"}, {"frequency_cm-1": 48, "symmetry": "B3u", "allowed_in": "infrared", "gruneisen_parameter": null, "slope_cm-1_per_GPa": null, "kinetic_energy_and_motion": "Sn 70%, Cl 27%"}, {"frequency_cm-1": 49, "symmetry": "B2u", "allowed_in": "infrared", "gruneisen_parameter": null, "slope_cm-1_per_GPa": null, "kinetic_energy_and_motion": "Sn 84%, Cl 16%"}, {"frequency_cm-1": 52, "symmetry": "Ag", "allowed_in": "Raman", "gruneisen_parameter": 0.5, "slope_cm-1_per_GPa": 1.4, "kinetic_energy_and_motion": "Sn 63%, Cl 37%"}, {"frequency_cm-1": 55, "symmetry": "B1g", "allowed_in": "Raman", "gruneisen_parameter": 0.8, "slope_cm-1_per_GPa": 2.5, "kinetic_energy_and_motion": "Sn 76%, Cl 22%"}, {"frequency_cm-1": 55, "symmetry": "B2g", "allowed_in": "Raman", "gruneisen_parameter": 2.6, "slope_cm-1_per_GPa": 8.0, "kinetic_energy_and_motion": "Cl 61%, Sn 37%"}, {"frequency_cm-1": 55, "symmetry": "B3g", "allowed_in": "Raman", "gruneisen_parameter": 0.0, "slope_cm-1_per_GPa": 0.1, "kinetic_energy_and_motion": "Cl 48%, Na 26%, Sn 26%"}, {"frequency_cm-1": 56, "symmetry": "Ag", "allowed_in": "Raman", "gruneisen_parameter": 1.8, "slope_cm-1_per_GPa": 5.5, "kinetic_energy_and_motion": "Sn 66%, Cl 33%"}, {"frequency_cm-1": 56, "symmetry": "B2u", "allowed_in": "infrared", "gruneisen_parameter": 1.9, "slope_cm-1_per_GPa": 5.9, "kinetic_energy_and_motion": "Cl 59%, Sn 36%"}, {"frequency_cm-1": 58, "symmetry": "B1u", "allowed_in": "infrared", "gruneisen_parameter": 1.3, "slope_cm-1_per_GPa": 4.2, "kinetic_energy_and_motion": "Cl 65%, Sn 31%; stretches Sn–Cl"}, {"frequency_cm-1": 59, "symmetry": "B1g", "allowed_in": "Raman", "gruneisen_parameter": 1.5, "slope_cm-1_per_GPa": 4.9, "kinetic_energy_and_motion": "Sn 76%, Cl 23%"}, {"frequency_cm-1": 62, "symmetry": "Ag", "allowed_in": "Raman", "gruneisen_parameter": 1.5, "slope_cm-1_per_GPa": 5.1, "kinetic_energy_and_motion": "Sn 57%, Cl 38%"}, {"frequency_cm-1": 65, "symmetry": "B3g", "allowed_in": "Raman", "gruneisen_parameter": 3.0, "slope_cm-1_per_GPa": 11.0, "kinetic_energy_and_motion": "Cl 85%"}, {"frequency_cm-1": 66, "symmetry": "B2u", "allowed_in": "infrared", "gruneisen_parameter": 1.1, "slope_cm-1_per_GPa": 4.0, "kinetic_energy_and_motion": "Sn 57%, Cl 41%"}, {"frequency_cm-1": 67, "symmetry": "B3u", "allowed_in": "infrared", "gruneisen_parameter": 1.3, "slope_cm-1_per_GPa": 5.1, "kinetic_energy_and_motion": "Cl 67%, Sn 32%"}, {"frequency_cm-1": 72, "symmetry": "Au", "allowed_in": "neither Raman nor infrared", "gruneisen_parameter": 1.3, "slope_cm-1_per_GPa": 5.4, "kinetic_energy_and_motion": "Cl 63%, Sn 24%"}, {"frequency_cm-1": 73, "symmetry": "B1g", "allowed_in": "Raman", "gruneisen_parameter": 2.2, "slope_cm-1_per_GPa": 9.0, "kinetic_energy_and_motion": "Cl 50%, Sn 50%"}, {"frequency_cm-1": 77, "symmetry": "B2g", "allowed_in": "Raman", "gruneisen_parameter": 1.3, "slope_cm-1_per_GPa": 5.8, "kinetic_energy_and_motion": "Cl 52%, Sn 47%"}, {"frequency_cm-1": 78, "symmetry": "B3g", "allowed_in": "Raman", "gruneisen_parameter": 1.7, "slope_cm-1_per_GPa": 7.6, "kinetic_energy_and_motion": "Cl 48%, Na 26%, Sn 25%"}, {"frequency_cm-1": 79, "symmetry": "B3u", "allowed_in": "infrared", "gruneisen_parameter": 1.7, "slope_cm-1_per_GPa": 7.6, "kinetic_energy_and_motion": "Sn 52%, Cl 47%"}, {"frequency_cm-1": 80, "symmetry": "B1g", "allowed_in": "Raman", "gruneisen_parameter": 1.3, "slope_cm-1_per_GPa": 5.8, "kinetic_energy_and_motion": "Cl 64%, Sn 36%"}, {"frequency_cm-1": 82, "symmetry": "Ag", "allowed_in": "Raman", "gruneisen_parameter": 1.0, "slope_cm-1_per_GPa": 4.4, "kinetic_energy_and_motion": "Cl 54%, Sn 46%"}, {"frequency_cm-1": 84, "symmetry": "B3u", "allowed_in": "infrared", "gruneisen_parameter": 2.0, "slope_cm-1_per_GPa": 9.3, "kinetic_energy_and_motion": "Cl 80%"}, {"frequency_cm-1": 84, "symmetry": "B2u", "allowed_in": "infrared", "gruneisen_parameter": 1.9, "slope_cm-1_per_GPa": 9.2, "kinetic_energy_and_motion": "Cl 91%"}, {"frequency_cm-1": 86, "symmetry": "B1u", "allowed_in": "infrared", "gruneisen_parameter": 1.4, "slope_cm-1_per_GPa": 7.0, "kinetic_energy_and_motion": "Sn 59%, Cl 33%"}, {"frequency_cm-1": 88, "symmetry": "B1g", "allowed_in": "Raman", "gruneisen_parameter": 0.6, "slope_cm-1_per_GPa": 2.8, "kinetic_energy_and_motion": "Sn 60%, Cl 39%"}, {"frequency_cm-1": 89, "symmetry": "Ag", "allowed_in": "Raman", "gruneisen_parameter": 0.6, "slope_cm-1_per_GPa": 3.2, "kinetic_energy_and_motion": "Sn 58%, Cl 42%"}, {"frequency_cm-1": 91, "symmetry": "Au", "allowed_in": "neither Raman nor infrared", "gruneisen_parameter": 1.9, "slope_cm-1_per_GPa": 9.6, "kinetic_energy_and_motion": "Cl 53%, Sn 29%, Na 18%"}, {"frequency_cm-1": 96, "symmetry": "B1u", "allowed_in": "infrared", "gruneisen_parameter": 1.3, "slope_cm-1_per_GPa": 7.1, "kinetic_energy_and_motion": "Cl 64%, Sn 21%"}, {"frequency_cm-1": 97, "symmetry": "B3g", "allowed_in": "Raman", "gruneisen_parameter": 1.6, "slope_cm-1_per_GPa": 8.6, "kinetic_energy_and_motion": "Cl 67%, Na 25%"}, {"frequency_cm-1": 101, "symmetry": "Au", "allowed_in": "neither Raman nor infrared", "gruneisen_parameter": 2.5, "slope_cm-1_per_GPa": 14.4, "kinetic_energy_and_motion": "Cl 70%, Sn 29%; stretches Sn–Cl"}, {"frequency_cm-1": 102, "symmetry": "B1u", "allowed_in": "infrared", "gruneisen_parameter": 1.9, "slope_cm-1_per_GPa": 10.9, "kinetic_energy_and_motion": "Cl 93%"}, {"frequency_cm-1": 104, "symmetry": "B2u", "allowed_in": "infrared", "gruneisen_parameter": 0.7, "slope_cm-1_per_GPa": 4.3, "kinetic_energy_and_motion": "Cl 57%, Na 38%"}, {"frequency_cm-1": 107, "symmetry": "B2g", "allowed_in": "Raman", "gruneisen_parameter": 1.5, "slope_cm-1_per_GPa": 9.1, "kinetic_energy_and_motion": "Cl 79%, Na 20%"}, {"frequency_cm-1": 109, "symmetry": "B3u", "allowed_in": "infrared", "gruneisen_parameter": 0.9, "slope_cm-1_per_GPa": 5.5, "kinetic_energy_and_motion": "Cl 55%, Na 31%"}, {"frequency_cm-1": 114, "symmetry": "B3g", "allowed_in": "Raman", "gruneisen_parameter": 1.8, "slope_cm-1_per_GPa": 11.2, "kinetic_energy_and_motion": "Cl 73%, Na 22%"}, {"frequency_cm-1": 114, "symmetry": "B2u", "allowed_in": "infrared", "gruneisen_parameter": 1.1, "slope_cm-1_per_GPa": 7.1, "kinetic_energy_and_motion": "Cl 74%, Sn 23%"}, {"frequency_cm-1": 115, "symmetry": "B2g", "allowed_in": "Raman", "gruneisen_parameter": 1.2, "slope_cm-1_per_GPa": 8.1, "kinetic_energy_and_motion": "Cl 53%, Na 47%"}, {"frequency_cm-1": 123, "symmetry": "B3u", "allowed_in": "infrared", "gruneisen_parameter": 1.1, "slope_cm-1_per_GPa": 7.4, "kinetic_energy_and_motion": "Cl 91%; stretches Sn–Cl"}, {"frequency_cm-1": 125, "symmetry": "Ag", "allowed_in": "Raman", "gruneisen_parameter": 0.6, "slope_cm-1_per_GPa": 4.1, "kinetic_energy_and_motion": "Cl 67%, Sn 33%; stretches Sn–Cl"}, {"frequency_cm-1": 127, "symmetry": "Au", "allowed_in": "neither Raman nor infrared", "gruneisen_parameter": 1.5, "slope_cm-1_per_GPa": 10.7, "kinetic_energy_and_motion": "Cl 98%"}, {"frequency_cm-1": 131, "symmetry": "Ag", "allowed_in": "Raman", "gruneisen_parameter": 1.1, "slope_cm-1_per_GPa": 8.3, "kinetic_energy_and_motion": "Cl 92%"}, {"frequency_cm-1": 131, "symmetry": "B1g", "allowed_in": "Raman", "gruneisen_parameter": 1.2, "slope_cm-1_per_GPa": 8.9, "kinetic_energy_and_motion": "Cl 69%, Sn 30%"}, {"frequency_cm-1": 135, "symmetry": "Ag", "allowed_in": "Raman", "gruneisen_parameter": 1.1, "slope_cm-1_per_GPa": 8.3, "kinetic_energy_and_motion": "Cl 87%"}, {"frequency_cm-1": 137, "symmetry": "B2g", "allowed_in": "Raman", "gruneisen_parameter": 1.4, "slope_cm-1_per_GPa": 10.4, "kinetic_energy_and_motion": "Cl 91%"}, {"frequency_cm-1": 139, "symmetry": "B3g", "allowed_in": "Raman", "gruneisen_parameter": 1.6, "slope_cm-1_per_GPa": 12.7, "kinetic_energy_and_motion": "Cl 86%"}, {"frequency_cm-1": 142, "symmetry": "B1g", "allowed_in": "Raman", "gruneisen_parameter": 0.9, "slope_cm-1_per_GPa": 7.0, "kinetic_energy_and_motion": "Cl 87%; stretches Sn–Cl"}, {"frequency_cm-1": 145, "symmetry": "B3u", "allowed_in": "infrared", "gruneisen_parameter": 1.3, "slope_cm-1_per_GPa": 11.0, "kinetic_energy_and_motion": "Na 69%, Cl 27%"}, {"frequency_cm-1": 147, "symmetry": "B1g", "allowed_in": "Raman", "gruneisen_parameter": 1.2, "slope_cm-1_per_GPa": 10.2, "kinetic_energy_and_motion": "Cl 93%"}, {"frequency_cm-1": 147, "symmetry": "B3u", "allowed_in": "infrared", "gruneisen_parameter": 1.2, "slope_cm-1_per_GPa": 10.0, "kinetic_energy_and_motion": "Cl 75%"}, {"frequency_cm-1": 149, "symmetry": "Au", "allowed_in": "neither Raman nor infrared", "gruneisen_parameter": 1.1, "slope_cm-1_per_GPa": 9.3, "kinetic_energy_and_motion": "Cl 98%"}, {"frequency_cm-1": 150, "symmetry": "B2u", "allowed_in": "infrared", "gruneisen_parameter": 1.7, "slope_cm-1_per_GPa": 14.1, "kinetic_energy_and_motion": "Na 55%, Cl 43%"}, {"frequency_cm-1": 155, "symmetry": "B2g", "allowed_in": "Raman", "gruneisen_parameter": 1.9, "slope_cm-1_per_GPa": 16.9, "kinetic_energy_and_motion": "Cl 54%, Na 46%"}, {"frequency_cm-1": 159, "symmetry": "B1u", "allowed_in": "infrared", "gruneisen_parameter": 0.5, "slope_cm-1_per_GPa": 4.6, "kinetic_energy_and_motion": "Cl 91%"}, {"frequency_cm-1": 161, "symmetry": "B2g", "allowed_in": "Raman", "gruneisen_parameter": 1.2, "slope_cm-1_per_GPa": 11.0, "kinetic_energy_and_motion": "Cl 80%, Na 19%; stretches Sn–Cl"}, {"frequency_cm-1": 161, "symmetry": "B2u", "allowed_in": "infrared", "gruneisen_parameter": 1.1, "slope_cm-1_per_GPa": 9.8, "kinetic_energy_and_motion": "Cl 47%, Na 36%, Sn 17%"}, {"frequency_cm-1": 161, "symmetry": "B3g", "allowed_in": "Raman", "gruneisen_parameter": 1.0, "slope_cm-1_per_GPa": 9.2, "kinetic_energy_and_motion": "Cl 89%; stretches Sn–Cl"}, {"frequency_cm-1": 162, "symmetry": "Au", "allowed_in": "neither Raman nor infrared", "gruneisen_parameter": 0.4, "slope_cm-1_per_GPa": 3.8, "kinetic_energy_and_motion": "Cl 88%; stretches Sn–Cl"}, {"frequency_cm-1": 165, "symmetry": "B3u", "allowed_in": "infrared", "gruneisen_parameter": 1.7, "slope_cm-1_per_GPa": 15.9, "kinetic_energy_and_motion": "Na 52%, Cl 42%"}, {"frequency_cm-1": 168, "symmetry": "B2u", "allowed_in": "infrared", "gruneisen_parameter": 1.7, "slope_cm-1_per_GPa": 16.5, "kinetic_energy_and_motion": "Cl 59%, Na 37%"}, {"frequency_cm-1": 171, "symmetry": "B3g", "allowed_in": "Raman", "gruneisen_parameter": 1.94, "slope_cm-1_per_GPa": 18.7, "kinetic_energy_and_motion": "Cl 50%, Na 49%"}, {"frequency_cm-1": 174, "symmetry": "B1u", "allowed_in": "infrared", "gruneisen_parameter": 0.87, "slope_cm-1_per_GPa": 8.5, "kinetic_energy_and_motion": "Cl 94%"}, {"frequency_cm-1": 180, "symmetry": "B3g", "allowed_in": "Raman", "gruneisen_parameter": 1.81, "slope_cm-1_per_GPa": 18.4, "kinetic_energy_and_motion": "Cl 71%, Na 27%"}, {"frequency_cm-1": 184, "symmetry": "Ag", "allowed_in": "Raman", "gruneisen_parameter": -0.02, "slope_cm-1_per_GPa": -0.2, "kinetic_energy_and_motion": "Cl 91%; stretches Sn–Cl"}, {"frequency_cm-1": 185, "symmetry": "B1g", "allowed_in": "Raman", "gruneisen_parameter": 0.94, "slope_cm-1_per_GPa": 9.8, "kinetic_energy_and_motion": "Na 52%, Cl 44%"}, {"frequency_cm-1": 187, "symmetry": "B2g", "allowed_in": "Raman", "gruneisen_parameter": 1.64, "slope_cm-1_per_GPa": 17.3, "kinetic_energy_and_motion": "Cl 76%, Na 23%"}, {"frequency_cm-1": 189, "symmetry": "B3u", "allowed_in": "infrared", "gruneisen_parameter": 0.34, "slope_cm-1_per_GPa": 3.7, "kinetic_energy_and_motion": "Cl 92%; stretches Sn–Cl"}, {"frequency_cm-1": 192, "symmetry": "B2u", "allowed_in": "infrared", "gruneisen_parameter": 0.48, "slope_cm-1_per_GPa": 5.2, "kinetic_energy_and_motion": "Cl 83%; stretches Sn–Cl"}, {"frequency_cm-1": 192, "symmetry": "Ag", "allowed_in": "Raman", "gruneisen_parameter": 1.56, "slope_cm-1_per_GPa": 16.9, "kinetic_energy_and_motion": "Na 91%"}, {"frequency_cm-1": 192, "symmetry": "B1g", "allowed_in": "Raman", "gruneisen_parameter": 0.52, "slope_cm-1_per_GPa": 5.6, "kinetic_energy_and_motion": "Cl 55%, Na 37%"}, {"frequency_cm-1": 195, "symmetry": "B2u", "allowed_in": "infrared", "gruneisen_parameter": 0.14, "slope_cm-1_per_GPa": 1.6, "kinetic_energy_and_motion": "Cl 88%; stretches Sn–Cl"}, {"frequency_cm-1": 199, "symmetry": "B2g", "allowed_in": "Raman", "gruneisen_parameter": -0.25, "slope_cm-1_per_GPa": -2.8, "kinetic_energy_and_motion": "Cl 80%, Sn 16%; stretches Sn–Cl"}, {"frequency_cm-1": 202, "symmetry": "B1u", "allowed_in": "infrared", "gruneisen_parameter": 1.04, "slope_cm-1_per_GPa": 11.9, "kinetic_energy_and_motion": "Cl 53%, Na 38%"}, {"frequency_cm-1": 203, "symmetry": "Au", "allowed_in": "neither Raman nor infrared", "gruneisen_parameter": 1.89, "slope_cm-1_per_GPa": 21.7, "kinetic_energy_and_motion": "Na 61%, Cl 39%"}, {"frequency_cm-1": 204, "symmetry": "B1u", "allowed_in": "infrared", "gruneisen_parameter": 0.56, "slope_cm-1_per_GPa": 6.4, "kinetic_energy_and_motion": "Cl 65%, Na 24%; stretches Sn–Cl"}, {"frequency_cm-1": 209, "symmetry": "B3g", "allowed_in": "Raman", "gruneisen_parameter": -0.25, "slope_cm-1_per_GPa": -3.0, "kinetic_energy_and_motion": "Cl 77%, Sn 21%; stretches Sn–Cl"}, {"frequency_cm-1": 209, "symmetry": "B3u", "allowed_in": "infrared", "gruneisen_parameter": -0.38, "slope_cm-1_per_GPa": -4.5, "kinetic_energy_and_motion": "Cl 79%, Sn 19%; stretches Sn–Cl"}, {"frequency_cm-1": 219, "symmetry": "Ag", "allowed_in": "Raman", "gruneisen_parameter": -0.21, "slope_cm-1_per_GPa": -2.6, "kinetic_energy_and_motion": "Cl 82%, Sn 18%; stretches Sn–Cl"}, {"frequency_cm-1": 222, "symmetry": "Au", "allowed_in": "neither Raman nor infrared", "gruneisen_parameter": -0.13, "slope_cm-1_per_GPa": -1.6, "kinetic_energy_and_motion": "Cl 73%, Sn 27%; stretches Sn–Cl"}, {"frequency_cm-1": 238, "symmetry": "B3u", "allowed_in": "infrared", "gruneisen_parameter": 0.03, "slope_cm-1_per_GPa": 0.5, "kinetic_energy_and_motion": "Cl 80%, Sn 16%; stretches Sn–Cl"}, {"frequency_cm-1": 239, "symmetry": "B2u", "allowed_in": "infrared", "gruneisen_parameter": -0.16, "slope_cm-1_per_GPa": -2.2, "kinetic_energy_and_motion": "Cl 85%; stretches Sn–Cl"}, {"frequency_cm-1": 239, "symmetry": "B1g", "allowed_in": "Raman", "gruneisen_parameter": 0.28, "slope_cm-1_per_GPa": 3.8, "kinetic_energy_and_motion": "Cl 87%; stretches Sn–Cl"}, {"frequency_cm-1": 251, "symmetry": "Ag", "allowed_in": "Raman", "gruneisen_parameter": 0.18, "slope_cm-1_per_GPa": 2.5, "kinetic_energy_and_motion": "Cl 90%; stretches Sn–Cl"}, {"frequency_cm-1": 254, "symmetry": "B2u", "allowed_in": "infrared", "gruneisen_parameter": 0.03, "slope_cm-1_per_GPa": 0.5, "kinetic_energy_and_motion": "Cl 81%, Sn 19%; stretches Sn–Cl"}, {"frequency_cm-1": 256, "symmetry": "B3u", "allowed_in": "infrared", "gruneisen_parameter": 0.13, "slope_cm-1_per_GPa": 1.8, "kinetic_energy_and_motion": "Cl 79%, Sn 15%; stretches Sn–Cl"}, {"frequency_cm-1": 260, "symmetry": "B1g", "allowed_in": "Raman", "gruneisen_parameter": 0.09, "slope_cm-1_per_GPa": 1.4, "kinetic_energy_and_motion": "Cl 80%, Sn 16%; stretches Sn–Cl"}, {"frequency_cm-1": 265, "symmetry": "Ag", "allowed_in": "Raman", "gruneisen_parameter": 0.16, "slope_cm-1_per_GPa": 2.4, "kinetic_energy_and_motion": "Cl 85%; stretches Sn–Cl"}, {"frequency_cm-1": 266, "symmetry": "B1g", "allowed_in": "Raman", "gruneisen_parameter": 0.08, "slope_cm-1_per_GPa": 1.3, "kinetic_energy_and_motion": "Cl 85%; stretches Sn–Cl"}], "bulk_modulus_GPa": 18, "percent_change_of_axes_for_1_percent_of_volume": {"a": 0.49, "b": 0.24, "c": 0.27}}, "ground_state": {"method": "r²SCAN+rVV10", "program": "dft", "energy_above_hull_meV_per_atom": 0, "magnetic_order": "none"}, "notes_on_the_results": {"notes": ["A separate calculation of its harmonic spectrum, by frozen waves, found no imaginary mode at its own wavevectors.", "The remaining notes are on the crystal's structure and ground state.", "Learned potentials relaxed some other structures of this formula and put them higher, and DFT didn't calculate them, so one may still be lower."]}, "run_times": {"this_property": ["r²SCAN+rVV10 relaxation in a fixed cell, 8 runs (32 atoms, 72 k-points): from 21 s (1 step) to 2.4 min (6 steps) on 16 vCPUs, summing to 9.7 min.", "r²SCAN+rVV10 finite-difference Γ-point phonons with their ground state, 3 runs (32 atoms, 18 k-points): 5.2 to 8.3 min each on 16 vCPUs (Intel Xeon), summing to 20 min.", "Together these used 8.0 vCPU-hours."]}}